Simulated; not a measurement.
{"formula": "Cu2Al3", "space_group": "P-3m1", "property": "surface energy and work function", "of": {"face": "(1 0 -1 0)", "termination": "half a plane of Al, with CuAl at 1.18 Å beneath it as cut"}, "method": {"name": "r²SCAN on a slab", "program": "dft", "known_error": "In our r²SCAN tests, work functions were 0.2 eV too low on average and up to 0.7 (37 faces of 16 crystals), and five elements' mean surface energies within 21% of measurement; compounds' are untested."}, "notes": ["The surface stress is rough: in our test on one face of a metal, it went from 0.8 to 1.9 N/m with the mesh and the thickness.", "The cut leaves half of one plane on each side, and a face that ends in a whole plane can have very different values.", "The cut breaks 24.4 Cu–Al (2.50 to 2.55 Å), 19.5 Al–Al (2.80 to 2.94 Å) and 4.9 Cu–Cu (2.86 Å) bonds per nm², for the two new faces together.", "The slab is bare and stoichiometric. A learned potential (PET-OMat) chose its cut and starting positions, from which r²SCAN relaxed it. A reconstruction may have been missed, and no other thickness was tried."], "values": {"surface_energy_J_per_m2": 1.2, "work_function_eV": 4.51, "tensile_surface_stress_averaged_over_directions_N_per_m": 2.6, "outer_atoms_move_out_from_slab_middle_A": {"Al": -0.03}}, "structure": {"cell": {"a": 4.102, "c": 4.988}, "sites": [["Cu", "2d", "1/3", "2/3", 0.1598], ["Al", "1a", 0, 0, 0], ["Al", "2d", "1/3", "2/3", 0.6499]], "relaxed_in": "r²SCAN", "starting_structure": "a calculated one from the Materials Project", "slab": {"atoms": 40, "thickness_A": 14.2, "surface_cell": {"a": 4.99, "b": 8.2, "gamma": 90.0}}}, "ground_state": {"method": "r²SCAN", "program": "dft", "energy_above_hull_meV_per_atom": 30, "magnetic_order": "none"}, "notes_on_the_results": {"notes": ["Another cut of this face gives 1.37 J/m², as the mean of its two sides."]}, "run_times": {"this_property": ["The learned potential PET-OMat, first guess at the structure, which DFT may not use (5 atoms): 8 s on 4 vCPUs (Intel Xeon).", "The learned potential PET-OMat, screening and relaxations of candidate slabs, 3 runs (at most 112 atoms): from 32 s (1 face) to 3.0 min (13 faces) on 16 vCPUs (AMD EPYC), summing to 4.2 min.", "r²SCAN relaxation in a fixed cell, 4 runs (cell with vacuum): from 18 s (15 atoms, 81 k-points, 4 steps) to 4.2 min (30 atoms, 48 k-points, 4 steps) on 16 vCPUs, summing to 6.9 min.", "r²SCAN single point, 4 runs: from 28 s (30 atoms, 88 k-points, cell with vacuum) to 50 s (10 atoms, 1,463 k-points) on 16 vCPUs, summing to 2.4 min.", "r²SCAN single point, 4 runs: from 7 s (5 atoms, 2,548 k-points) to 39 s (5 atoms, 2,926 k-points) on 4 vCPUs (AMD EPYC), summing to 79 s.", "Together these used 3.7 vCPU-hours.", "These runs were for 4 cuts of its faces together."]}}